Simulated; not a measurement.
{"formula": "CdTh(AsO4)2", "space_group": "I-4m2", "property": "spin–orbit splittings at the band edges", "method": {"name": "r²SCAN with spin–orbit coupling", "program": "dft", "known_error": "In our tests on 11 semiconductors with no atom heavier than tellurium, r²SCAN's split-off energies were typically 5% under the measured ones (in Carrier and Wei, arXiv:cond-mat/0403409), while its gaps are usually too narrow, and its spin splittings have had only one test against measurement (Sakano et al., arXiv:1205.3005)."}, "notes": ["The bands, and so the gap, were made self-consistent with spin–orbit coupling, with no atom moved.", "Coordinates of k are in the reciprocal axes of the conventional cell.", "The remaining notes are on the crystal's structure and ground state.", "The gap in r²SCAN is typically 20 to 30% too narrow, by our tests."], "caution": "The crystal's structure or ground state is in some doubt; see the notes after the results.", "values": {"r²SCAN_gap_without_the_coupling_eV": 3.94, "r²SCAN_gap_with_the_coupling_eV": 3.92, "valence_top_at": "near k = (0.5, 0.04, 0.5)", "conduction_bottom_at": "Γ", "valence_spin_splitting_meV": 16, "valence_spin_splitting_coefficient_α_eV_Å": 0.22, "conduction_spin_splitting_meV": 0, "conduction_spin_splitting_coefficient_α_eV_Å": "under 0.05"}, "structure": {"cell": {"a": 7.178, "c": 6.433}, "sites": [["Cd", "2a", 0, 0, 0], ["Th", "2c", 0, 0.5, 0.25], ["As", "2b", 0, 0, 0.5], ["As", "2d", 0, 0.5, 0.75], ["O", "8i", 0.1815, 0, 0.666], ["O", "8i", 0.3204, 0, 0.0788]], "relaxed_in": "r²SCAN", "starting_structure": "a calculated one from the Alexandria database"}, "ground_state": {"method": "r²SCAN", "program": "dft", "energy_above_hull_meV_per_atom": 6, "magnetic_order": "none"}, "notes_on_the_results": {"notes": ["Without the coupling, neither edge is a threefold level that lies clear of the other bands, so no split-off energy is given.", "Spins at the valence edge: the band's two branches lie 16 meV apart. The edge lies 0.036 Å⁻¹ from the zone-boundary point k = (0.5, 0, 0.5), where time reversal makes them meet, and 3.0 meV higher than the band there. Near that point they part by 2αk, with a linear coefficient α of 0.22 eV Å along [0 1 0] and next to nothing across it. The spins keep mostly to one axis, roughly along [2 0 1]. Their component along it makes up 98% of their squared length, with each direction of k weighted by its splitting squared. The points that are equivalent to it, or nearly, have other axes, and over them all the share is 40%. Rashba's pattern makes up 62% of the spins' squared length, with the same weights.", "Spins at the conduction edge: the band's two branches lie within 1 meV of each other. Near Γ they have no splitting that is linear in k, or one with a coefficient under 0.05 eV Å.", "The remaining notes are on the crystal's structure and ground state.", "The crystal lies 6 meV per atom above another structure of this formula, one from our own calculations in space group I-4."]}, "run_times": {"this_property": ["r²SCAN+SOC single point with band energies (12 atoms, 4×4×4 k-mesh, with a search for the band edges over many further k-points): 13 s on 16 vCPUs (AMD EPYC)."]}}